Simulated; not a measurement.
{"formula": "KScGeSe3", "space_group": "P2_1/m", "property": "orbital make-up of the electronic states", "method": {"name": "r²SCAN+rVV10, with Löwdin's projections of the states", "program": "our DFT code", "known_error": "In our tests on 61 crystals, our DFT code and VASP agreed within 0.05 eV on a centre and 1 point on a share nine times in ten, but another choice of orbitals often changes a share by 10 to 60% of itself, and typically moves a centre by 0.1 eV, or by 0.3 for an early metal's d and 0.7 for a metal's p."}, "notes": ["Our DFT code projects the states on free atoms' orbitals, made orthogonal by Löwdin's method, and our own script averages over energy, so counts and shares are approximate.", "A shell's centre is the mean energy of the middle 80% of its filled states, over all its element's atoms, and its marks are the means around their 10% and 90% points. Its count includes its share of the bonds, so a formally empty shell has one too.", "Energies are from the valence-band top, and states are counted down to −17 eV. A shell may have gaps between its marks, so its centre is a mean and needn't be a level. Weight in a distant band can pull a mark far out, and the centre too.", "The shares of the highest filled and the lowest empty state are means over any states that are degenerate with them. Those within 0.3 eV can differ, since a flatter band nearby can outweigh that state.", "The rest of the states lies in shells that aren't named, such as most elements' outer s, or in no orbital, as between the atoms. Most metals' empty p shells aren't projected on, so their neighbours' counts and shares take in part of that weight.", "The d shell of Sc is wide enough to take in part of the neighbours' states, so its weight in the filled states can be too high.", "These states are calculated without spin–orbit coupling, which would split Se 4p.", "The remaining notes are on the crystal's structure and ground state.", "The gap in r²SCAN+rVV10 is typically 20 to 30% too narrow, by our tests."], "values": {"filled_shells": {"K 3p": {"electrons_per_atom": 6.0, "centre_eV": -14.24, "lower_mark_eV": -14.4, "upper_mark_eV": -14.0}, "Sc 3d": {"electrons_per_atom": 1.6, "centre_eV": null, "lower_mark_eV": null, "upper_mark_eV": -1.6}, "Ge 4s": {"electrons_per_atom": 1.6, "centre_eV": -7.58, "lower_mark_eV": -12.6, "upper_mark_eV": -1.2}, "Ge 4p": {"electrons_per_atom": 2.2, "centre_eV": null, "lower_mark_eV": null, "upper_mark_eV": -1.4}, "Se 4p": {"electrons_per_atom": 4.7, "centre_eV": -2.63, "lower_mark_eV": -4.5, "upper_mark_eV": -1.2}}, "shares_within_0.3_eV_of_the_valence_band_top_percent": {"Se 4p": 58, "Ge 4s": 22, "Ge 4p": 10, "Sc 3d": 5, "the rest": 4}, "shares_within_0.3_eV_of_the_conduction_band_bottom_percent": {"Sc 3d": 35, "Ge 4p": 28, "Se 4p": 15, "Ge 4s": 9, "the rest": 13}, "shares_of_the_highest_filled_state_percent": {"Se 4p": 62, "Ge 4s": 21, "Ge 4p": 8, "Sc 3d": 5, "the rest": 4}, "shares_of_the_lowest_empty_state_percent": {"Ge 4p": 44, "Se 4p": 15, "Ge 4s": 11, "Sc 3d": 9, "the rest": 21}}, "structure": {"cell": {"a": 8.377, "b": 3.883, "c": 10.527, "beta": 109.78}, "sites": [["K", "2e", 0.2244, 0.25, 0.2716], ["Sc", "2e", 0.6302, 0.25, 0.1545], ["Ge", "2e", 0.1294, 0.25, 0.5571], ["Se", "2e", 0.123, 0.25, 0.7868], ["Se", "2e", 0.6047, 0.25, 0.8955], ["Se", "2e", 0.6579, 0.25, 0.4228]], "relaxed_in": "r²SCAN+rVV10", "starting_structure": "a calculated one from the Open Quantum Materials Database"}, "ground_state": {"method": "r²SCAN+rVV10", "program": "our DFT code", "energy_above_hull_meV_per_atom": 3, "magnetic_order": "none"}, "notes_on_the_results": {"notes": ["Part of Sc 3d lies far down, among the s bands, which pull its lower mark down to −8.8 eV, and can pull its centre too, which comes out at −2.78 eV, so neither is given as a value.", "Part of Ge 4p lies far down, among the s bands, which pull its lower mark down to −12.4 eV, and can pull its centre too, which comes out at −4.45 eV, so neither is given as a value.", "The highest energy at which K 3p holds most of the states is −14.07 eV, with no empty range between that and the next filled states."]}, "run_times": {"this_property": ["Our DFT code, r²SCAN+rVV10 single point with density of states (12 atoms, 84 k-points, 588-point k-mesh for the density of states): 41 s on 16 vCPUs (Intel Xeon)."]}}